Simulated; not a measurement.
{"formula": "Cu12Sb4S13", "space_group": "I-43m", "property": "magnetic moments under pressure", "method": {"name": "r²SCAN, from cells of slightly less and more volume with the shape and atoms relaxed, at 0 K", "program": "dft", "known_error": "In our tests of r²SCAN on three strongly magnetic metals, the net moment's fall with pressure was within 12% of the measured one in two of them, but three times too small in YFe₂, and in 29 crystals whose d ln m/d ln V was 1 or more, another meta-GGA found no magnetic order in half, and typically differed by a factor of two in the rest."}, "notes": ["The values leave out spin–orbit coupling."], "caution": "Some of these results are doubtful; see the notes after them.", "values": {"log_moment_slope_with_log_volume": 0.45, "hydrostatic_bulk_modulus_GPa": 67.4}, "measured": ["The measured bulk modulus is 56.4 GPa, by x-ray diffraction under pressure (Bu et al., Nature Communications, 2022).", "A bulk modulus that is fitted to volumes under pressure depends on how fast the fit lets it rise with pressure, and can be off by several per cent. At room temperature it also tends to lie below its value at 0 K.", "Measured: bulk modulus 56.4 GPa (cubic tetrahedrite, low-pressure region, synchrotron X-ray diffraction in diamond anvil cell)."], "structure": {"cell": {"a": 10.306}, "sites": [["Cu", "12d", 0.25, 0.5, 0], ["Cu", "12e", 0.2222, 0, 0], ["Sb", "8c", 0.2286, 0.2286, 0.2286], ["S", "2a", 0, 0, 0], ["S", "24g", 0.1163, 0.1163, 0.635]], "relaxed_in": "r²SCAN", "starting_structure": "a measured one from the Crystallography Open Database"}, "ground_state": {"method": "r²SCAN", "program": "dft", "energy_above_hull_meV_per_atom": 12, "magnetic_order": "ferromagnetic"}, "notes_on_the_results": {"notes": ["With 2% less and more volume (steps of 0.02 in ln V), and the shape and atoms relaxed, in the same magnetic order, the pressure changes by +1.41 and −1.28 GPa, which is a bulk modulus of 67.4 GPa.", "The integral of the spin density's size, which is 0.07 μB per atom, changes by −1.04% when squeezed and by +0.75% when stretched, so d ln m/d ln V is 0.45. The net moment changes by −0.016 and +0.011 μB per formula unit.", "Its elastic constants didn't settle whether the structure is mechanically stable, and these results are for it with its symmetry kept.", "The remaining notes are on the crystal's structure and ground state.", "DFT often gives a metal weak moments that the real one lacks, so this one's may not be real.", "The Cu ions lie on a symmetry axis and, by a rough count from the net moment, may have their d level partly filled. Uniform strains that split it led to no clearly lower state, but no run started from a Jahn–Teller distortion that alternates from ion to ion. So r²SCAN could have missed a gap that needs such a distortion, or an order of the orbitals or charges.", "The ground state's Fermi level lies about 0.2 eV below a gap of about 1.3 eV, with 2 holes between them for every 29 atoms."]}, "run_times": {"this_property": ["r²SCAN relaxation in a fixed cell, 3 runs (29 atoms, 6×6×6 k-mesh, spin-polarised): from 76 s (2 steps) to 2.3 min (4 steps) on 16 vCPUs (AMD EPYC), summing to 5.8 min."]}}